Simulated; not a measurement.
{"formula": "NbCoRuSn", "space_group": "F-43m", "property": "magnetic ground state among collinear orders", "method": {"name": "r²SCAN", "program": "dft", "known_error": "On insulators without a U in our tests, it told rightly whether a magnet has a net moment or is an antiferromagnet in 124 of 135, missed measured ordered moments by 0.4 μB on average, and gave an order to 9 of 22 that really have none. Its competing phases and elements may have used any of our builds. Put on one zero, their energies agreed within 0.13 meV per atom in nine of ten, but about one magnetic run in fifty ended in another state."}, "notes": ["The moments are spins alone, and a site's is that within a sphere whose radius is about 0.4 of its atom's shortest bond.", "The values with spin–orbit coupling rest on a further run, with no atom moved and the spins started along c. All the others leave it out.", "r²SCAN puts the magnetic metals Cr, Fe and Co too low in energy beside many of their compounds, so one that has been made can seem unstable, most of all where that element is among its competing phases."], "caution": "Some of these results are doubtful; see the notes after them.", "structure": {"cell": {"a": 6.287}, "sites": [["Nb", "4a", 0, 0, 0], ["Co", "4c", 0.25, 0.25, 0.25], ["Ru", "4d", 0.75, 0.75, 0.75], ["Sn", "4b", 0.5, 0.5, 0.5]], "relaxed_in": "r²SCAN", "starting_structure": "a calculated one from the Open Quantum Materials Database"}, "values": {"magnetic_order": "ferromagnetic", "kind_of_order_is_decided_in_this_method": true, "net_moment_μB_per_formula_unit": 2.0, "magnetisation_T": 0.38, "site_moments_μB": {"Nb": 0.12, "Co": 1.69, "Ru": 0.26}, "with_spin_orbit": {"sizes_of_spin_moments_μB": {"Co": 1.69, "Ru": 0.26}, "net_spin_moment_μB_per_formula_unit": 2.0}, "without_it_on_the_same_k_points": {"sizes_of_spin_moments_μB": {"Co": 1.69, "Ru": 0.26}, "net_spin_moment_μB_per_formula_unit": 2.0}, "list_of_orders": [{"order": "parallel spins", "energy_meV_per_magnetic_atom": 0}, {"order": "spins opposed in 1/4 of the Co–Co pairs at 4.45 Å and half at 6.29 Å", "energy_meV_per_magnetic_atom": 32}, {"order": "spins opposed in half of the Co–Co pairs at 4.45 Å and all at 6.29 Å", "energy_meV_per_magnetic_atom": 58}, {"order": "spins opposed in 2/3 of the Co–Co pairs at 4.45 Å and none at 6.29 Å", "energy_meV_per_magnetic_atom": 58}]}, "ground_state": {"method": "r²SCAN", "program": "dft", "energy_above_hull_meV_per_atom": 30}, "notes_on_the_results": {"notes": ["By their coarse meshes of k-points, the list's energies can be several meV off.", "This is the lowest state found from six collinear starts. The list's distances and energies, per Co, are from rougher runs with fewer k-points, on the structure relaxed from parallel spins. With the two compared states relaxed and with the full k-points, the best other state of short period (spins opposed in half of the pairs at 4.45 Å and all at 6.29 Å) lies 57 meV per Co higher. An order that turns over less often, as with two layers up and two down, or unevenly, as with one spin in four, lies closer to parallel spins, at +32 meV per Co in the rougher runs, but isn't counted as the best other state. The list leaves out further states, from +59 up.", "Calculated moments can open a gap as narrow as this crystal's in one that is really a metal, as r²SCAN's do in TaSe₂, though a real gap may also be wider."]}}